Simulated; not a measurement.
{"formula": "Ba3MnTi2O9", "space_group": "P6_3mc", "property": "phonon spectrum", "method": {"name": "harmonic phonons by finite displacements in r²SCAN+U", "program": "The DFT code for the forces and phonopy 4.13 for the interpolation, with our own scripts for the force constants and sums", "known_error": "In our tests of r²SCAN on magnetic insulators, mostly with a U, the highest optical frequency at Γ, without any longitudinal shift, was typically 1% from the measured one and at worst 35% (17 crystals), and the entropy, which lacks the spins' part, up to 22% too low (4)."}, "notes": ["The force constants are from frozen waves at 6 distinct wavevectors, on a superlattice that is at least 11 Å across.", "Its magnetic state has less symmetry than its space group, as has any distortion that comes with it, which can split modes, and where it makes two kinds of one named point, the softer is listed.", "The LO–TO splitting is from Born charges and ε∞ found by perturbation theory with PBEsol+U, on the crystal as relaxed in PBEsol+U, with a U of 3.9 eV on Mn, so the longitudinal modes and the highest frequency are less sure than the rest.", "The optical frequencies at Γ are without the shift of the longitudinal modes.", "The sums over the modes are given whether or not the crystal survives to each temperature, and leave out anharmonicity, thermal expansion and the spins' part.", "An instability between the calculated wavevectors could be missed, as could a weak one to a uniform strain.", "The Debye temperature is that of a Debye spectrum with the same mean frequency, and can lie far from the usual one, which rests on the sound waves.", "The dispersion's lines are in the reciprocal axes of the conventional cell, and run from Γ up to the wave that doubles the primitive cell. A point with * is interpolated, which is least sure for the lowest branches, and can make a real mode imaginary. At ζ = 0 the longitudinal modes have their shift for that direction. The moments make some equivalent directions unlike. Each line is only one of those, and its indices don't say which.", "The remaining notes are on the crystal's structure and ground state.", "In our tests on oxides, the gap in r²SCAN with a U missed measured ones by 0.5 eV on average, and was about as often too wide as too narrow.", "r²SCAN+U can choose the wrong magnetic order, or give one to a crystal that really has none."], "structure": {"cell": {"a": 5.696, "c": 13.942}, "sites": [["Ba", "2a", 0, 0, 0], ["Ba", "2b", "1/3", "2/3", 0.1533], ["Ba", "2b", "1/3", "2/3", 0.8403], ["Mn", "2b", "1/3", "2/3", 0.5918], ["Ti", "2a", 0, 0, 0.2439], ["Ti", "2b", "1/3", "2/3", 0.4009], ["O", "6c", 0.1661, 0.8339, 0.3345], ["O", "6c", 0.1662, 0.8338, 0.6725], ["O", "6c", 0.48, 0.52, 0.5068]], "relaxed_in": "r²SCAN+U (U = 1.7 eV on Mn and 1.4 eV on Ti)", "starting_structure": "a calculated one from the Open Quantum Materials Database"}, "values": {"has_imaginary_modes": false, "highest_frequency_cm-1": 777, "optical_frequencies_at_gamma_cm-1": [65, 65, 75, 75, 89, 99, 107, 107, 108, 113, 116, 116, 126, 127, 127, 145, 160, 160, 162, 162, 163, 163, 165, 176, 176, 194, 200, 201, 204, 212, 227, 227, 232, 243, 261, 261, 272, 272, 279, 284, 286, 288, 288, 317, 317, 326, 326, 333, 333, 333, 373, 380, 380, 382, 382, 397, 397, 404, 404, 418, 434, 439, 439, 442, 442, 463, 466, 472, 472, 474, 475, 482, 519, 520, 522, 522, 533, 533, 540, 540, 599, 623, 642, 664, 721, 772, 774], "highest_longitudinal_frequency_at_gamma_cm-1": 777, "frequencies_at_zone_boundary_cm-1": {"A": [39, 39, 39, 39, 75, 75, 93, 93, 93, 93, 100, 100, 116, 116, 123, 123, 123, 123, 160, 160, 160, 160, 167, 167, 169, 169, 169, 169, 176, 176, 211, 211, 211, 211, 231, 231, 269, 269, 269, 269, 283, 283, 289, 289, 306, 306, 306, 306, 326, 326, 326, 326, 381, 381, 382, 382, 398, 398, 401, 401, 401, 401, 441, 441, 441, 441, 446, 446, 466, 466, 473, 473, 473, 473, 520, 520, 520, 520, 537, 537, 537, 537, 598, 598, 643, 643, 716, 716, 775, 775], "M": [77, 77, 92, 92, 97, 99, 100, 100, 101, 105, 106, 107, 108, 109, 111, 120, 127, 144, 156, 166, 168, 172, 182, 190, 190, 192, 200, 211, 218, 238, 238, 239, 240, 251, 251, 256, 259, 262, 263, 277, 283, 297, 298, 301, 302, 304, 312, 324, 325, 331, 339, 345, 350, 355, 362, 364, 380, 388, 400, 400, 404, 407, 410, 434, 436, 438, 445, 454, 464, 466, 469, 472, 479, 486, 493, 510, 513, 528, 533, 547, 549, 565, 586, 597, 659, 665, 696, 705, 750, 762], "L": [78, 78, 93, 93, 98, 98, 100, 100, 104, 104, 106, 106, 109, 109, 115, 115, 132, 132, 163, 163, 168, 168, 185, 185, 199, 199, 204, 204, 229, 229, 238, 238, 240, 240, 252, 252, 253, 253, 272, 272, 294, 294, 295, 295, 317, 317, 320, 320, 332, 332, 347, 347, 350, 350, 358, 358, 372, 372, 402, 402, 404, 404, 430, 430, 437, 437, 446, 446, 464, 464, 466, 466, 486, 486, 503, 503, 518, 518, 542, 542, 556, 556, 592, 592, 662, 662, 699, 699, 756, 756]}, "dispersion_cm-1": {"(ζ, 0, 0)": {"ζ = 0": [0, 0, 0, 65, 65, 75, 75, 89, 99, 107, 107, 108, 113, 116, 117, 126, 127, 127, 145, 160, 161, 163, 163, 163, 165, 176, 176, 182, 194, 200, 201, 204, 212, 227, 227, 232, 243, 261, 261, 272, 279, 284, 286, 288, 288, 317, 317, 323, 326, 326, 333, 333, 373, 375, 380, 382, 382, 390, 397, 397, 404, 418, 425, 434, 439, 442, 442, 451, 463, 466, 472, 474, 475, 482, 505, 519, 522, 522, 530, 533, 533, 540, 599, 623, 642, 664, 677, 721, 772, 774], "ζ = 1/4*": [53, 59, 81, 82, 85, 88, 92, 99, 100, 105, 108, 113, 114, 116, 119, 120, 123, 128, 149, 160, 165, 174, 176, 180, 180, 193, 193, 198, 198, 209, 216, 217, 225, 229, 237, 251, 255, 259, 273, 279, 282, 286, 297, 301, 304, 306, 314, 315, 319, 324, 333, 342, 347, 366, 373, 380, 384, 390, 395, 403, 404, 410, 418, 434, 437, 441, 445, 459, 463, 466, 468, 470, 471, 480, 499, 515, 516, 526, 533, 538, 545, 552, 600, 606, 655, 663, 690, 707, 760, 770], "ζ = 1/2": [77, 77, 92, 92, 97, 99, 100, 100, 101, 105, 106, 107, 108, 109, 111, 120, 127, 144, 156, 166, 168, 172, 182, 190, 190, 192, 200, 211, 218, 238, 238, 239, 240, 251, 251, 256, 259, 262, 263, 277, 283, 297, 298, 301, 302, 304, 312, 324, 325, 331, 339, 345, 350, 355, 362, 364, 380, 388, 400, 400, 404, 407, 410, 434, 436, 438, 445, 454, 464, 466, 469, 472, 479, 486, 493, 510, 513, 528, 533, 547, 549, 565, 586, 597, 659, 665, 696, 705, 750, 762]}, "(ζ, ζ, 0)": {"ζ = 0": [0, 0, 0, 65, 65, 75, 75, 89, 99, 107, 107, 108, 113, 116, 117, 126, 127, 127, 145, 160, 161, 163, 163, 163, 165, 176, 176, 182, 194, 200, 201, 204, 212, 227, 227, 232, 243, 261, 261, 272, 279, 284, 286, 288, 288, 317, 317, 323, 326, 326, 333, 333, 373, 375, 380, 382, 382, 390, 397, 397, 404, 418, 425, 434, 439, 442, 442, 451, 463, 466, 472, 474, 475, 482, 505, 519, 522, 522, 530, 533, 533, 540, 599, 623, 642, 664, 677, 721, 772, 774], "ζ = 1/3*": [77, 77, 92, 92, 94, 94, 96, 98, 101, 107, 107, 107, 115, 117, 117, 117, 128, 128, 165, 165, 177, 180, 198, 198, 211, 212, 212, 228, 228, 229, 231, 231, 233, 238, 238, 245, 263, 263, 285, 286, 286, 290, 306, 306, 311, 315, 315, 318, 318, 322, 325, 347, 347, 363, 370, 374, 376, 376, 402, 402, 412, 414, 414, 421, 431, 431, 447, 447, 465, 469, 469, 469, 477, 477, 489, 509, 526, 526, 533, 535, 558, 558, 596, 596, 663, 663, 703, 703, 744, 754], "ζ = 1/2": [77, 77, 92, 92, 97, 99, 100, 100, 101, 105, 106, 107, 108, 109, 111, 120, 127, 144, 156, 166, 168, 172, 182, 190, 190, 192, 200, 211, 218, 238, 238, 239, 240, 251, 251, 256, 259, 262, 263, 277, 283, 297, 298, 301, 302, 304, 312, 324, 325, 331, 339, 345, 350, 355, 362, 364, 380, 388, 400, 400, 404, 407, 410, 434, 436, 438, 445, 454, 464, 466, 469, 472, 479, 486, 493, 510, 513, 528, 533, 547, 549, 565, 586, 597, 659, 665, 696, 705, 750, 762]}, "(0, 0, ζ)": {"ζ = 0": [0, 0, 0, 65, 65, 75, 75, 89, 99, 107, 107, 108, 113, 116, 116, 126, 127, 127, 157, 160, 160, 162, 163, 163, 163, 165, 176, 176, 194, 200, 201, 204, 212, 227, 227, 232, 243, 261, 261, 272, 272, 279, 286, 288, 288, 317, 317, 326, 326, 332, 333, 333, 373, 379, 380, 382, 382, 397, 397, 404, 404, 418, 434, 439, 439, 442, 442, 452, 465, 466, 472, 472, 474, 475, 519, 519, 522, 522, 533, 533, 540, 540, 590, 599, 640, 642, 699, 721, 772, 777], "ζ = 1/4*": [20, 20, 41, 55, 55, 83, 83, 88, 99, 102, 102, 105, 114, 119, 119, 122, 126, 126, 159, 159, 160, 163, 163, 165, 165, 168, 173, 173, 184, 187, 203, 203, 220, 221, 221, 240, 257, 264, 264, 272, 272, 280, 285, 294, 294, 315, 315, 317, 324, 325, 331, 331, 380, 380, 382, 382, 383, 398, 398, 403, 403, 410, 439, 439, 440, 442, 442, 450, 466, 466, 472, 473, 474, 474, 520, 520, 521, 522, 534, 535, 539, 539, 594, 599, 641, 643, 705, 721, 773, 777], "ζ = 1/2": [39, 39, 39, 39, 75, 75, 93, 93, 93, 93, 100, 100, 116, 116, 123, 123, 123, 123, 160, 160, 160, 160, 167, 167, 169, 169, 169, 169, 176, 176, 211, 211, 211, 211, 231, 231, 269, 269, 269, 269, 283, 283, 289, 289, 306, 306, 306, 306, 326, 326, 326, 326, 381, 381, 382, 382, 398, 398, 401, 401, 401, 401, 441, 441, 441, 441, 446, 446, 466, 466, 473, 473, 473, 473, 520, 520, 520, 520, 537, 537, 537, 537, 598, 598, 643, 643, 716, 716, 775, 775]}}, "density_of_states": {"bin_width_cm-1": 40, "percent_of_modes": [0, 3, 14, 3, 9, 8, 7, 9, 6, 7, 7, 8, 4, 6, 2, 1, 2, 2, 1, 1]}, "mean_frequency_cm-1": 325, "mean_frequency_by_element_cm-1": {"Ba": 112, "Mn": 319, "Ti": 315, "O": 399}, "debye_temperature_of_the_mean_frequency_K": 623, "widest_gap_cm-1": 23, "branch_groups": [{"branches": 82, "range_cm-1": [0, 565], "kinetic_energy_percent": {"O": 57, "Ba": 22, "Ti": 14}}, {"branches": 2, "range_cm-1": [586, 623], "kinetic_energy_percent": {"O": 81}}, {"branches": 2, "range_cm-1": [640, 665], "kinetic_energy_percent": {"O": 89}}, {"branches": 2, "range_cm-1": [677, 721], "kinetic_energy_percent": {"O": 92}}, {"branches": 2, "range_cm-1": [744, 777], "kinetic_energy_percent": {"O": 93}}], "zero_point_energy_meV_per_atom": 60.4, "vibrational_free_energy_meV_per_atom": {"50 K": 60, "100 K": 59, "200 K": 49, "298 K": 31, "600 K": -61, "1000 K": -239}, "vibrational_entropy_J_per_K_mol_atoms": {"50 K": 1.4, "100 K": 5.3, "200 K": 13.8, "298 K": 21.0, "600 K": 36.4, "1000 K": 48.6}, "isochoric_heat_capacity_J_per_K_mol_atoms": {"50 K": 3.2, "100 K": 8.5, "200 K": 16.1, "298 K": 19.9, "600 K": 23.4, "1000 K": 24.4}, "isochoric_specific_heat_at_298_K_J_per_g_K": 0.422, "mean_on_site_force_constant_N_per_m": {"Ba": 119, "Mn": 405, "Ti": 332, "O": 173}, "rms_displacement_along_one_axis_at_298_K_Å": {"Ba": 0.074, "Mn": 0.059, "Ti": 0.06, "O": 0.078}, "rms_displacement_along_one_axis_at_0_K_Å": {"Ba": 0.035, "Mn": 0.036, "Ti": 0.037, "O": 0.056}, "rms_displacement_by_axis_at_298_K_Å": {"Ba": {"c": 0.079, "perpendicular to c": 0.072}, "Mn": {"c": 0.054, "perpendicular to c": 0.061}, "Ti": {"c": 0.058, "perpendicular to c": 0.061}, "O": {"c": 0.077, "perpendicular to c": 0.078}}}, "ground_state": {"method": "r²SCAN+U", "program": "dft", "energy_above_hull_meV_per_atom": 2, "magnetic_order": "antiferromagnetic"}, "notes_on_the_results": {"notes": ["The zone's boundary is listed only where a wave doubles the cell. The softest mode there has 62% of its kinetic energy on Ba, 17% on O and 13% on Ti, and moves the atoms mostly perpendicular to c.", "The forces are those of its calculated antiferromagnetic order at 0 K."]}, "run_times": {"this_property": ["r²SCAN+U single point, 227 runs (spin-polarised): from 75 s (60 atoms, 32 k-points) to 4.8 min (120 atoms, 16 k-points) on 16 vCPUs (AMD EPYC), summing to 11 h.", "PBEsol+U single point (60 atoms, 12 k-points, spin-polarised): 75 s on 4 vCPUs (AMD EPYC).", "PBEsol+U single point (60 atoms, 60 k-points, spin-polarised): 46 s on 16 vCPUs (AMD EPYC).", "PBEsol+U relaxation (60 atoms, 12 k-points, spin-polarised, 7 steps): 35 s on 16 vCPUs (AMD EPYC).", "PBEsol+U single point with band energies, 3 runs (60 atoms, 60 k-points, spin-polarised): from 61 s (bands at 7 k-points) to 1.7 min (bands at 37 k-points) on 16 vCPUs (AMD EPYC), summing to 4.0 min.", "PBEsol+U DFPT permittivity and Born charges with their ground state (60 atoms, 24 k-points, further k-points of its own for the field's response, spin-polarised): 2.8 min on 16 vCPUs (AMD EPYC).", "phonopy, phonon spectrum and thermal properties from given force constants (30 atoms): 10 s on 4 vCPUs (AMD EPYC).", "phonopy, phonon density of states from given force constants (30 atoms): 4 s on 4 vCPUs (AMD EPYC).", "phonopy, phonon dispersion from given force constants (30 atoms): 1 s on 4 vCPUs (AMD EPYC).", "Together these used 177 vCPU-hours."]}}